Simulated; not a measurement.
{"formula": "Na2ErWO4(PO4)", "space_group": "Ibca", "property": "electric field gradients and quadrupole couplings", "method": {"name": "r²SCAN", "program": "our DFT code", "known_error": "In our tests on 74 crystals, 83 quadrupole couplings of various elements lay typically 10% from the measured ones, and within 25% four times in five, though small ones can be far off."}, "notes": ["The gradients are for atoms at rest. Vzz is the tensor's principal value of largest size. A coupling is the size of eQVzz/h, for the isotope's tabulated quadrupole moment Q (Stone, IAEA, INDC(NDS)-0833, 2021). A site's number counts its element's sites in the structure's order.", "Spin–orbit coupling is left out, which can move the gradients at and beside W. In our tests it moved some heavy elements' by next to nothing, and Bi's in Bi₂Se₃ by over half.", "We haven't compared a gradient at W with measurement, so the known error doesn't cover it.", "Any hyperfine field from the 4f moments of Er is left out.", "The remaining notes are on the crystal's structure and ground state.", "Er is calculated as trivalent, with its 4f electrons held in the core, so their moment and levels are left out. Its PAW file is pslibrary's, regenerated with an added f projector that was set by agreement with VASP.", "The gap in r²SCAN is usually too narrow, but the 4f levels that are left out, above all Pr's and Tb's, can really lie inside a wide gap, and make the real one narrower still.", "The ground state's values with spin–orbit coupling are our DFT code's without it, plus the changes that VASP finds in r²SCAN, since our DFT code can't add it with our PAW files that hold 4f electrons in the core."], "caution": "Some of these results are doubtful; see the notes after them.", "values": {"sites": {"Na": {"Vzz_1e21_V_per_m2": -1.63, "asymmetry": 0.44, "Vzz_axis": "towards a neighbouring O", "isotope": "23Na", "quadrupole_coupling_size_MHz": 4.1, "highest_NQR_line_MHz": 2.12}, "Er": {"Vzz_1e21_V_per_m2": null}, "W": {"Vzz_1e21_V_per_m2": -10.6, "asymmetry": 0.86}, "P": {"Vzz_1e21_V_per_m2": 1.47, "asymmetry": 0.17}, "O1": {"Vzz_1e21_V_per_m2": 1.16, "asymmetry": 0.28, "isotope": "17O", "quadrupole_coupling_size_MHz": 0.72, "highest_NQR_line_MHz": 0.213}, "O2": {"Vzz_1e21_V_per_m2": 8.18, "asymmetry": 0.17, "isotope": "17O", "quadrupole_coupling_size_MHz": 5.06, "highest_NQR_line_MHz": 1.51}, "O3": {"Vzz_1e21_V_per_m2": -2.44, "asymmetry": 0.94, "isotope": "17O", "quadrupole_coupling_size_MHz": 1.51, "highest_NQR_line_MHz": 0.404}, "O4": {"Vzz_1e21_V_per_m2": 7.5, "asymmetry": 0.19, "isotope": "17O", "quadrupole_coupling_size_MHz": 4.64, "highest_NQR_line_MHz": 1.38}}}, "structure": {"cell": {"a": 6.818, "b": 12.01, "c": 17.979}, "sites": [["Na", "16f", 0.0056, 0.055, 0.1543], ["Er", "8d", 0.25, 0.321, 0], ["W", "8e", 0, 0.25, 0.323], ["P", "8d", 0.25, 0.068, 0], ["O", "16f", 0.0402, 0.1292, 0.769], ["O", "16f", 0.0737, 0.1481, 0.0066], ["O", "16f", 0.2127, 0.2269, 0.3795], ["O", "16f", 0.2405, 0.0083, 0.5683]], "relaxed_in": "r²SCAN", "starting_structure": "a calculated one from the Materials Project"}, "ground_state": {"method": "r²SCAN", "program": "our DFT code", "energy_above_hull_meV_per_atom": 23, "magnetic_order_without_4f_moments": "none"}, "notes_on_the_results": {"notes": ["In 10²¹ V/m², Vzz comes out as −6.06 (asymmetry 0.82) at Er. That isn't given as a value, since the 4f electrons are frozen as a round shell, which leaves out their own gradient.", "Where the asymmetry is near 1, Vzz's sign and axis say little."]}, "run_times": {"this_property": ["Our DFT code, r²SCAN single point with electric field gradients (52 atoms, 72 k-points): 29 s on 16 vCPUs (AMD EPYC)."]}}